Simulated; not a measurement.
{"formula": "AcBi3S6", "space_group": "P2_1/m", "property": "doping limits", "method": {"name": "r²SCAN+rVV10 supercells of the charged native defects, at one k-point, corrected for their size, and set against HSE06's band edges", "program": "VASP 6.6.1, with our DFT code for the band edges and the permittivity, and pydefect 0.10.1 for the correction", "known_error": "Where two crystals' limits differed by 0.75 eV or more, the one with the lower value had reached the higher measured carrier density in 26 of 26 p-type pairs, mostly against three oxides, and 36 of 47 n-type ones, and in wide gaps the limits can be too hopeful by 0.7 eV or more."}, "notes": ["A limit is the Fermi level at which the first of these native defects costs nothing, and says nothing of whether a dopant dissolves or is shallow.", "The remaining notes are on the crystal's structure and ground state.", "Without spin–orbit coupling, the gap in r²SCAN+rVV10 of a compound of Pb, Bi or Po can be far wider than the real one, as it is in PbTe and Bi₂Te₃.", "With spin–orbit coupling a gap in r²SCAN+rVV10 is usually too narrow, so it needn't be nearer the real one than the gap without."], "structure": {"cell": {"a": 11.604, "b": 4.088, "c": 11.766, "beta": 107.63}, "sites": [["Bi", "2e", 0.0551, 0.25, 0.1645], ["Bi", "2e", 0.3445, 0.25, 0.9042], ["Bi", "2e", 0.814, 0.25, 0.5206], ["Ac", "2e", 0.4545, 0.25, 0.3059], ["S", "2e", 0.0256, 0.25, 0.3835], ["S", "2e", 0.0996, 0.25, 0.9259], ["S", "2e", 0.3816, 0.25, 0.5353], ["S", "2e", 0.5745, 0.25, 0.8969], ["S", "2e", 0.6994, 0.25, 0.2486], ["S", "2e", 0.7572, 0.25, 0.7247]], "relaxed_in": "r²SCAN+rVV10", "starting_structure": "a calculated one from the Open Quantum Materials Database"}, "values": {"host_band_gap_eV": 2.04, "p_type_limit_above_valence_band_eV": 0.71, "n_type_limit_below_conduction_band_eV": 0.24, "growth_for_these_limits": "the best for each doping"}, "ground_state": {"method": "r²SCAN+rVV10", "program": "our DFT code", "energy_above_hull_meV_per_atom": 0, "magnetic_order": "none"}, "notes_on_the_results": {"notes": ["The limits are from vacancies of Bi, Ac and S; interstitial Bi, Ac and S; the antisites S on Ac, S on Bi, Ac on S, Bi on Ac and Bi on S. Of the sites of S, only three were calculated. Net charges are in brackets, with any spin. With its electrons paired, each is taken at its usual charges, or, if it has none, at growing charges of both signs, up to one that is too great for it, and beyond 4 only as far as its ions' full charges lead. Unpaired electrons are tried where one of those states has a level for them. A listed state needn't be the defect's stable one anywhere in the gap, and at a high charge may include carriers that the host traps beside it. The supercell has 60 atoms, and its images lie 11.6 Å apart. There, at one mean-value k-point, away from Γ, VASP relaxed 80 defect structures with PBEsol, and then, with r²SCAN+rVV10, each defect's best at each charge that it held. A relaxation stops, often at its first step in the second functional, once it is predicted to gain under 4 meV more in the first or 8 meV in the second, and that gain is counted. One that runs out of steps may have up to 50 meV left. The size correction (after Kumagai and Oba) uses a static permittivity of 22 to 51 by axis.", "Aligned by the mean electrostatic potential, HSE06's valence-band top lies 0.29 eV below r²SCAN+rVV10's, and its conduction-band bottom 0.11 eV above r²SCAN+rVV10's, whose gap is 1.64 eV with the supercell's settings. These values leave out spin–orbit coupling, which narrows the ground state's gap by 0.62 eV. The chemical potentials are bounded by the crystal's competing phases, calculated in our DFT code with r²SCAN+rVV10 at 0 K. Any lower form of its own formula is ignored.", "p-type limit: 0.71 eV, counted from the valence-band top into the gap. With the Fermi level there, interstitial Bi (3+) costs nothing. This is in the growth that favours p-type doping most, with chemical potentials, counted from the elements at 0 K, of −0.67 eV for Bi, −6.00 eV for Ac and −0.31 eV for S, in equilibrium with solid Bi₂S₃ from the Materials Project and solid AcS₂ (structure by analogy). The limit depends on how stable solid AcS₂ really is, for which only a predicted structure was used.", "In that growth, with the Fermi level at the valence-band top, the formation energies, in the order in which the donors would pin it, are −2.14 eV for interstitial Bi (3+), −1.58 eV for interstitial Ac (3+), −0.60 eV for interstitial Bi (2+, spin 1/2), −0.55 eV for the S vacancy (2+), −1.34 eV for Ac on S (5+), −0.37 eV for Ac on S (4+, spin 1/2), 0.24 eV for Ac on S (3+), 0.67 eV for the S vacancy (+, spin 1/2), 0.99 eV for S on Bi (+), 2.23 eV for Ac on S (2+, spin 1/2), 1.88 eV for S on Ac (+) and 3.70 eV for Ac on S (+). Interstitial Bi (3+) has 5 S at 2.64 to 2.81 Å.", "n-type limit: 0.24 eV, counted from the conduction-band bottom into the gap. With the Fermi level there, the Ac vacancy (3−) costs nothing. By HSE06's edges that is too near the edge to tell whether n-type doping is hindered. This is in the growth that favours n-type doping most, with chemical potentials, counted from the elements at 0 K, of 0.00 eV for Bi, −5.24 eV for Ac and −0.77 eV for S, in equilibrium with elemental Bi and solid Ac₂S₃ (structure by analogy). The limit depends on how stable solid Ac₂S₃ really is, for which only a predicted structure was used.", "In that growth, with the Fermi level at the conduction-band bottom, the formation energies, in the order in which the acceptors would pin it, are −0.73 eV for the Ac vacancy (3−), −0.66 eV for the Bi vacancy (3−), 0.69 eV for S on Ac (3−), 0.63 eV for the S vacancy (2−), 0.71 eV for interstitial S (2−), 0.41 eV for Bi on S (−), 1.20 eV for the Bi vacancy (2−, spin 1/2), 1.85 eV for S on Ac (2−, spin 1/2), 1.31 eV for the S vacancy (−, spin 1/2), 4.63 eV for Ac on S (3−), 1.83 eV for interstitial S (−, spin 1/2), 2.49 eV for S on Ac (−) and 2.82 eV for Ac on S (−). Where a defect costs more at a greater charge, by these energies it never takes that charge with the Fermi level in the gap. For Ac on S (2−) there is only a rough estimate from PBEsol, by which it would pin the Fermi level later. Around the Ac vacancy (3−), its 8 nearest S (at first 3.02 to 3.13 Å away) move about 0.1 Å outwards.", "Interstitial Bi (5+), interstitial Bi (4+), S on Ac (3+), S on Ac (2+), Bi on Ac (2+) and Bi on Ac (+) are left out, since each doesn't hold that charge here, and takes electrons from the valence band or from distant atoms. S on Ac (5−) and S on Ac (4−) are left out, since each doesn't hold that charge here, and gives electrons to the conduction band or to distant atoms. Whether a defect holds a charge was tested only in PBEsol or r²SCAN, so a state that is left out might be held with the Fermi level between r²SCAN's band edge and HSE06's. A hole or an electron in a wide orbital that is made of a band's own states is taken to move with that band's edge from r²SCAN to HSE06. The formation energies above include that change, which is 0.11 eV for the S vacancy (−, spin 1/2) and 0.29 eV for the Bi vacancy (2−, spin 1/2)."]}, "run_times": {"this_property": ["Our DFT code, r²SCAN single point, 2 runs (20 atoms): 63 s (18 k-points) and 72 s (84 k-points) on 4 vCPUs (Intel Xeon).", "Our DFT code, r²SCAN single point with band energies, 3 runs (20 atoms, 18 k-points): from 47 s (bands at 35 k-points) to 75 s (bands at 67 k-points) on 4 vCPUs (Intel Xeon), summing to 3.2 min.", "Our DFT code, r²SCAN single point with band energies (20 atoms, 48 k-points, bands at 4 k-points): 26 s on 16 vCPUs (Intel Xeon).", "Our DFT code, HSE06 single point with band energies (20 atoms, 15 k-points, bands at 3 k-points): 1.9 min on 32 vCPUs (Intel Xeon).", "Our DFT code, r²SCAN DFPT Γ-point phonons, permittivity and Born charges with their ground state (20 atoms, 36 k-points, 144-point k-mesh for the field's response in a reduced basis): 36 min on 16 vCPUs (Intel Xeon).", "Our DFT code, r²SCAN DFPT permittivity and Born charges with their ground state (20 atoms, 120 k-points, 384-point k-mesh for the field's response in a reduced basis): 20 min on 16 vCPUs (Intel Xeon).", "pydefect, finite-size charge corrections, 105 runs: 2 to 4 s each on 4 vCPUs, summing to 4.3 min.", "Its runs, timed or not, include those on the perfect crystal, and any on an element, but not those behind its hull of competing phases."]}}